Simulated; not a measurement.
{"step": "CH3CHC* → CH2CHC* + H*", "face": "C54-TiSi₂(111)", "about": "Part of a network of reactions for the thermal atomic layer deposition of TiSi2 on itself. The slab was cut from the crystal at rev-vdW-DF2's lattice (a = 4.805, b = 8.267, c = 8.541 Å), and is 6.9 Å thick, with its lowest 42% of atoms held and Si outermost. In rev-vdW-DF2 it had the lowest surface energy of 26 endings of 9 low-index faces that aren't polar, each in its smallest cell, at chemical potentials midway between those of the film's equilibria with its two neighbouring solids. In rev-vdW-DF2's tests of this slab with Cl, CO and an adatom, a finer k-mesh than the energies' moved an energy of adsorption by up to 0.01 eV (1.1%), a wider cell (where the site was the same) by 0.006 eV (0.5%), and more held layers by 0.04 eV (3.5%), where the percentages are of those energies' mean size. The film is taken to be this form of the crystal, though it may grow in another, or be amorphous.", "method": "Plane-wave PAW DFT in our DFT code. rev-vdW-DF2 made the structures and vibrations, from starts that learned potentials proposed, and r²SCAN+rVV10, optB88-vdW and RPBE are single points on those structures. optB88-vdW is close kin to rev-vdW-DF2, so their agreement shows little, and RPBE has no dispersion, so it binds large fragments too weakly. A star marks what is adsorbed. Each fragment is alone in its cell on a clean face, where a film that grows is crowded and rough. Energies are electronic, with no zero-point energy unless they say so. The slab is Ti24Si48, with its lowest 30 atoms held, in a cell of 1.36 nm² by 25 Å, with a dipole correction. Its k-mesh is 2×2 shifted for structures and 3×3 for energies, which are extrapolated from a Gaussian smearing of 0.2 eV. Each energy had a search for lower electronic states. rev-vdW-DF2's also tested for a magnet, and the other methods have spin only where it found one. Wavenumbers are with the slab held still, so by the reduced mass the stretch of a bond to one of its atoms is too low, by up to about half where that atom is much the lighter. Reactants and products are each at their lowest found, and apart, from runs that aren't among those timed here. Atoms count as bonded within 1.22 times the sum of their covalent radii plus 0.1 Å, and hollows of different stacking aren't told apart.", "search": "The learned potential PET-MAD began 18 scans and 40 guesses with the bonds half made, and refined the lowest, which it also tried at 24 other places. Another learned potential climbed from 32 copies of the lowest tops. DFT tried 2 of the lowest paths, and a lower one may exist. Moves between sites and conformers are taken to be faster than the step. One calculator jumped between all these structures, which is the likely cause of any warning on its trajectory's energy.", "known_errors": ["Against 15 barriers of small molecules on Ru, Rh, Ir and NiAl, derived from measurements (three are those of functionals that match molecular beams, one of them RPBE), the mean absolute error was 0.41 eV (46% of the mean size) in rev-vdW-DF2, 0.50 (55%) in r²SCAN+rVV10, 0.35 (39%) in optB88-vdW and 0.16 (18%) in RPBE. On average rev-vdW-DF2 put the 7 from the gas 0.56 eV (77%) too low, the 5 splittings on the surface 0.29 eV (31%) too low and the 3 recombinations 0.28 eV (22%) too high. In rev-vdW-DF2, 29 differences between them of over 0.2 eV (0.87 on average) were 58% off, and 86% had the right sign. So rev-vdW-DF2 missed our pass mark (0.2 eV and 25%, with differences under 50% off and 85% right in sign). RPBE met it. Trends between faces are barely tested. No measured case had a halogen, a precursor or a large ligand, or was on Mo or a silicide.", "A random 162 steps were searched again on PET-MAD alone, about three times as hard and from another seed. In rev-vdW-DF2 its top was over 0.1 eV lower (about 14% of a typical barrier) in 24, and that much higher in 11. Only 10 of the lower ones were converged saddles that lead to the products, and those were at most 0.5 eV lower.", "As a test of the program alone, VASP made r²SCAN+rVV10 single points on the same structures for 1099 steps of smaller fragments without spin. Its barriers differed from our DFT code's by a mean 0.004 eV (0.6% of their mean size), and by at most 0.03."], "outcome": "The top is a saddle that was converged on DFT's forces, with a negative curvature along its mode. DFT relaxations from its two sides gave the structures before and after it. Those could stop at 0.05 eV/Å, so either may be a shelf and no true minimum.", "top_above_the_reactants_eV": {"rev-vdW-DF2": 1.26, "r²SCAN+rVV10": 1.34, "optB88-vdW": 1.34, "RPBE": 1.39, "range": "0.13 eV, 10% of their mean size (0.08 eV without RPBE)"}, "reaction_energy_eV": {"rev-vdW-DF2": 0.29, "r²SCAN+rVV10": 0.29, "optB88-vdW": 0.33, "RPBE": 0.49, "range": "0.20 eV, 57% of their mean size (0.04 eV without RPBE)", "signs": "agree"}, "rates": {"about": "By transition-state theory, at kT/h over the highest in free energy of the top and the two sides, with no tunnelling, diffusion or count of equivalent paths. Where two fragments meet, a constant is per site, and is to be multiplied by both coverages. The adsorbate's atoms vibrate harmonically on a rigid slab, with imaginary modes and those under 50 cm⁻¹ raised to that, which understates the entropy of what is loosely bound.", "°C": [200, 300, 400], "forward": {"rev-vdW-DF2_zero_point_change_to_the_top_eV": -0.21, "rev-vdW-DF2_prefactor_over_the_top_at_300_°C_per_s": "5.4e+12", "log10_rate_constant_per_s": {"rev-vdW-DF2": [1.4, 3.4, 4.9], "r²SCAN+rVV10": [0.6, 2.8, 4.3], "optB88-vdW": [0.6, 2.8, 4.3], "RPBE": [0.0, 2.3, 3.9], "range": [1.4, 1.1, 1.0], "range_without_RPBE": [0.8, 0.6, 0.6]}}, "backward": {"rev-vdW-DF2_zero_point_change_to_the_top_eV": -0.09, "rev-vdW-DF2_prefactor_over_the_top_at_300_°C_per_s": "3.3e+13", "log10_rate_constant_per_s": {"rev-vdW-DF2": [4.0, 5.8, 7.0], "r²SCAN+rVV10": [3.2, 5.1, 6.4], "optB88-vdW": [3.7, 5.5, 6.8], "RPBE": [4.7, 6.4, 7.5], "range": [1.5, 1.3, 1.1], "range_without_RPBE": [0.8, 0.7, 0.6]}}}, "in_rev-vdW-DF2": {"apart": {"CH3CHC*": "C to 2 Si and 1 Ti; C to 1 Ti", "CH2CHC*": "C to 2 Si and 1 Ti; C to 1 Ti; C to 1 Si", "H*": "H to 1 Si and 1 Ti"}, "along_the_path": {"before": {"eV_against_the_top_on_the_structures_mesh": -0.74, "parting_C4–H6_Å": 1.1, "bonded": "C to 2 Si and 1 Ti"}, "top": {"eV_against_the_top_on_the_structures_mesh": 0.0, "parting_C4–H6_Å": 1.6, "bonded": "C to 2 Si and 2 Ti; H to 1 Si"}, "after": {"eV_against_the_top_on_the_structures_mesh": -0.5, "parting_C4–H6_Å": 2.81, "bonded": "C to 2 Si and 2 Ti; H to 1 Si and 1 Ti"}}, "at_the_top": {"bonds_to_the_slab_Å": {"C1–Si(s)": [1.92, 1.93], "C1–Ti(s)": [2.22, 2.38], "H6–Si(s)": [1.68]}, "own_bonds_Å": {"C1–C2": 1.46, "C2–H3": 1.1, "C2–C4": 1.38, "C4–H5": 1.09, "C4–H7": 1.09}, "bader_charge_e": -1.92, "bader_charges_e": {"C1": -1.67, "C2": -0.01, "H3": 0.03, "C4": -0.08, "H5": 0.04, "H6": -0.26, "H7": 0.04}, "work_function_eV": {"clean": 4.68, "with_it": 4.43}, "d_band_centre_of_the_bonded_atoms_when_clean_eV": 1.08, "largest_move_of_a_slab_atom_Å": 0.36, "wavenumbers_cm-1": "883i 102 190 222 272 341 471 514 621 752 878 950 962 1110 1155 1263 1368 1488 2990 3008 3110", "structure_Å": "C1 0.00 0.00 0.26; C2 0.40 -0.29 1.63; H3 -0.23 -0.98 2.20; C4 1.63 0.05 2.17; H5 2.19 0.89 1.74; H6 2.54 -0.91 1.26; H7 1.87 -0.23 3.19; Ti(s) 1.17 0.65 -1.72; Ti(s) -1.84 -0.12 -0.99; Si(s) 0.16 -1.66 -0.70; Si(s) -0.44 1.87 0.11; Si(s) 2.68 -2.02 0.01"}}, "run_times": ["a search for a fragment's poses with the learned potential PET-MAD (79 atoms): 447 s on 16 vCPUs (AMD EPYC).", "a search for a step's saddles with the learned potential PET-MAD (79 atoms): 621 s on 16 vCPUs (AMD EPYC).", "rev-vdW-DF2 search for a saddle and its ends in our DFT code, with the learned potential PET-MAD choosing the steps (79 atoms): 494 s on 16 vCPUs (AMD EPYC).", "rev-vdW-DF2 relaxation of a slab in our DFT code (72 atoms): 25 s on 16 vCPUs (AMD EPYC).", "rev-vdW-DF2 single point on a slab in our DFT code, with a search for lower electronic states, 3 runs (72 to 79 atoms): 14 to 272 s each on 16 vCPUs (AMD EPYC).", "r²SCAN+rVV10 single point on a slab in our DFT code, with a search for lower electronic states, 2 runs (72 to 79 atoms): 85 to 131 s each on 16 vCPUs (AMD EPYC).", "optB88-vdW single point on a slab in our DFT code, with a search for lower electronic states, 2 runs (72 to 79 atoms): 27 to 32 s each on 16 vCPUs (AMD EPYC).", "RPBE single point on a slab in our DFT code, with a search for lower electronic states, 2 runs (72 to 79 atoms): 19 to 27 s each on 16 vCPUs (AMD EPYC).", "searches for saddles and their ends with a learned potential, and not DFT (79 atoms): 20 s on one shared H100.", "rev-vdW-DF2 force constants of an adsorbate by finite differences in our DFT code, 2 runs (79 atoms): 244 to 316 s each on 16 vCPUs (AMD EPYC)."]}